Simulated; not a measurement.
{"material": "amorphous Al₀.₆Si₀.₄O₀.₆₈N₀.₆₈ on Si", "family": "amorphous insulators on silicon, germanium and other cubic channels", "design": {"channel": "Si", "host": "Al", "guest": "Si", "share": 0.4, "nitrogen": 0.5}, "what": "one periodic stack of amorphous Al₀.₆Si₀.₄O₀.₆₈N₀.₆₈ and Si(001), with two interfaces", "formula": "Al37N49O48Si113", "method": "A stack is periodic, with two abrupt interfaces on Si(001), and has no native oxide, interlayer, hydrogen or fixed charge. The insulator has just enough extra anions to take the electrons of the faces' cut bonds. The insulator was melted and quenched between the faces by the learned potential PET-MAD, with every mass set to 25 u, under restraints that keep the channel whole, its back bonds free of anions, the anions apart and the film unpolarised. Then r²SCAN relaxed it for up to about eight steps at one k-point, with the channel's inner planes held, and lined up the two sides by the potentials at their atoms. The insulator's edges are medians over 6 cells of the glass alone, which PET-MAD quenched and r²SCAN relaxed. They are from PBE0 with 1/ε∞ of exact exchange, in one snapshot of PET-MAD's zero-point and 300 K vibrations. The channel's edges are HSE06's at r²SCAN's lattice, with the valence edge raised as spin–orbit coupling raises r²SCAN's. The code is our DFT code, but for the channel's lattice and spin–orbit shift and the glass's ε∞, which are VASP's.", "check_against_measurements": {"summary": "This method failed its check, against internal photoemission from one group on 12 channels and photoemission from seven groups on silicon. Between channels, a change in the insulator's conduction edge over the channel's valence edge was 0.68 eV off (root mean square), where 0.5 was allowed and predicting no change gives 0.70. A change of insulator was 0.69 eV off for electrons, against 0.64, and 0.87 for holes, against 0.92. Without silica, both were about twice as far off as predicting no change. Against internal photoemission, the conduction edges of insulators other than silica lay 0.5 eV too low on silicon, on average, and 0.5 eV too high on germanium. Barriers for holes were 0.7 eV too high on average, and Al₂O₃'s and HfO₂'s on silicon 0.9 to 2.3 eV too high. Nine of the alloy channels weren't compared, SiGe among them. The channel's gap, which the barrier for electrons subtracts, is unchecked, as are the density, the permittivity and the bonds.", "properties": {}}, "caveats": ["The potential feels no long-range field, and it sets where the ions near the interface end up, and so the interface's dipole. Melting eight pairs again in r²SCAN moved their mean barriers by up to 0.7 eV, and the standard errors leave that out.", "A stack has a gap if r²SCAN gives it over 0.3 eV at its one k-point. The others are averaged in, and the mean is unsound if they are the majority.", "By our own rule, a cell is partly crystallised if its cations' strongest Bragg peak is over half a perfect crystal's. Glassy ones have 0.15 to 0.4 of it, and some lie between.", "The hybrid's gaps of these glasses can miss those of real films by about 2 eV either way. Silica's is 9.9 eV against a measured 8.9 (Afanas'ev and Stesmans, 2000)."], "why_null": "On silicon, melts by this potential put the conduction edges of Al₂O₃, AlN and ZrO₂ 0.9 to 1.7 eV below those from internal photoemission, so such melts' barriers are left null where the cations are mostly Al or mostly Zr.", "against_photoemission": "This very pair wasn't compared. In the check's Al₂O₃ on Si, the insulator's conduction edge over the channel's valence edge is 1.37 eV below the median of 4 series of measurements (whose values span 0.6 eV), and the barrier for holes is 1.87 eV above the median of 6 series of measurements (whose values span 1.0 eV). In the check's AlN on Si, the insulator's conduction edge over the channel's valence edge is 1.70 eV below one group's measured value, and the barrier for holes is 0.53 eV below what follows from that group's gap of the insulator. Nitrogen moves the valence edge, and this design may miss by another amount.", "this_stack": {"electron_barrier_ev": null, "hole_barrier_ev": null, "r2scan_gap_at_one_k_point_ev": 0.485}, "mean_of_all_stacks": {"electron_barrier_ev": null, "hole_barrier_ev": null, "percent_with_a_gap": 60.0}, "partly_crystallised": false, "strongest_bragg_peak_of_the_cations": 0.214, "mean_atom_of_the_channel_faces": {"bonds_to_insulator_anions": 1.938, "bonds_to_insulator_cations": 0.312, "bonds_along_the_face": 0.0, "share_with_under_four_bonds": 0.0}, "largest_force_left_ev_angstrom": 0.384, "quench_ps": 13.8, "structure_from_learned_potential": {"lattice_angstrom": [[10.88, 0.0, 0.0], [0.0, 10.88, 0.0], [0.0, 0.0, 32.005]], "sites_fractional": [["Si", 0.9951, 0.0191, 0.4199], ["Si", 0.2978, 0.284, 0.4242], ["Si", 0.9976, 0.5172, 0.4229], ["Si", 0.2203, 0.7137, 0.426], ["Si", 0.5117, 0.019, 0.4271], ["Si", 0.7115, 0.2397, 0.4332], ["Si", 0.5046, 0.5006, 0.4264], ["Si", 0.8043, 0.8065, 0.4366], ["Si", 0.1282, 0.3768, 0.3859], ["Si", 0.3831, 0.1303, 0.3801], ["Si", 0.1307, 0.8812, 0.3837], ["Si", 0.3785, 0.6271, 0.3833], ["Si", 0.6243, 0.3762, 0.3812], ["Si", 0.8587, 0.1404, 0.3832], ["Si", 0.6379, 0.8821, 0.3881], ["Si", 0.8684, 0.6415, 0.3839], ["Si", 0.0006, 0.2534, 0.342], ["Si", 0.2536, 0.0027, 0.3401], ["Si", 0.0032, 0.755, 0.3408], ["Si", 0.252, 0.5005, 0.3408], ["Si", 0.5046, 0.2537, 0.3379], ["Si", 0.7491, 0.0034, 0.3405], ["Si", 0.5066, 0.7561, 0.343], ["Si", 0.751, 0.5054, 0.3411], ["Si", 0.125, 0.125, 0.2974], ["Si", 0.375, 0.375, 0.2974], ["Si", 0.125, 0.625, 0.2974], ["Si", 0.375, 0.875, 0.2974], ["Si", 0.625, 0.125, 0.2974], ["Si", 0.875, 0.375, 0.2974], ["Si", 0.625, 0.625, 0.2974], ["Si", 0.875, 0.875, 0.2974], ["Si", 0.0, 0.0, 0.2549], ["Si", 0.25, 0.25, 0.2549], ["Si", 0.0, 0.5, 0.2549], ["Si", 0.25, 0.75, 0.2549], ["Si", 0.5, 0.0, 0.2549], ["Si", 0.75, 0.25, 0.2549], ["Si", 0.5, 0.5, 0.2549], ["Si", 0.75, 0.75, 0.2549], ["Si", 0.125, 0.375, 0.2125], ["Si", 0.375, 0.125, 0.2125], ["Si", 0.125, 0.875, 0.2125], ["Si", 0.375, 0.625, 0.2125], ["Si", 0.625, 0.375, 0.2125], ["Si", 0.875, 0.125, 0.2125], ["Si", 0.625, 0.875, 0.2125], ["Si", 0.875, 0.625, 0.2125], ["Si", 0.0, 0.25, 0.17], ["Si", 0.25, 0.0, 0.17], ["Si", 0.0, 0.75, 0.17], ["Si", 0.25, 0.5, 0.17], ["Si", 0.5, 0.25, 0.17], ["Si", 0.75, 0.0, 0.17], ["Si", 0.5, 0.75, 0.17], ["Si", 0.75, 0.5, 0.17], ["Si", 0.125, 0.125, 0.1275], ["Si", 0.375, 0.375, 0.1275], ["Si", 0.125, 0.625, 0.1275], ["Si", 0.375, 0.875, 0.1275], ["Si", 0.625, 0.125, 0.1275], ["Si", 0.875, 0.375, 0.1275], ["Si", 0.625, 0.625, 0.1275], ["Si", 0.875, 0.875, 0.1275], ["Si", 0.0048, 0.9932, 0.0843], ["Si", 0.2542, 0.2476, 0.0816], ["Si", 0.0055, 0.4961, 0.0832], ["Si", 0.2463, 0.7495, 0.0853], ["Si", 0.4985, 0.9984, 0.0842], ["Si", 0.7512, 0.2485, 0.0872], ["Si", 0.4989, 0.4997, 0.0856], ["Si", 0.7545, 0.7476, 0.0828], ["Si", 0.1256, 0.3666, 0.0374], ["Si", 0.3808, 0.1225, 0.0374], ["Si", 0.1288, 0.87, 0.0387], ["Si", 0.3629, 0.6156, 0.0444], ["Si", 0.6316, 0.3792, 0.046], ["Si", 0.8678, 0.1134, 0.0469], ["Si", 0.617, 0.8651, 0.0422], ["Si", 0.886, 0.6238, 0.0393], ["Si", 0.9718, 0.2468, 0.0034], ["Si", 0.2829, 0.9631, 0.9965], ["Si", 0.0193, 0.7343, 0.9926], ["Si", 0.2326, 0.5146, 0.9942], ["Si", 0.5273, 0.2478, 0.0009], ["Si", 0.7169, 0.0206, 0.0037], ["Si", 0.4768, 0.7418, 0.0017], ["Si", 0.7814, 0.4722, 0.0002], ["N", 0.7302, 0.1552, 0.6533], ["O", 0.1177, 0.8995, 0.8759], ["O", 0.8835, 0.0125, 0.7369], ["Al", 0.3162, 0.8825, 0.4919], ["N", 0.0881, 0.6327, 0.4425], ["Al", 0.1714, 0.1273, 0.4878], ["O", 0.7374, 0.752, 0.8208], ["N", 0.3934, 0.4013, 0.4452], ["O", 0.3872, 0.8586, 0.9848], ["Al", 0.7027, 0.664, 0.8665], ["Al", 0.6927, 0.0178, 0.6212], ["O", 0.1765, 0.0412, 0.8143], ["N", 0.4684, 0.3492, 0.9642], ["Al", 0.0289, 0.0886, 0.7176], ["O", 0.3085, 0.3842, 0.5347], ["Al", 0.1511, 0.9282, 0.6529], ["O", 0.2419, 0.2404, 0.9531], ["N", 0.6157, 0.4483, 0.6004], ["O", 0.9596, 0.0517, 0.5241], ["O", 0.5329, 0.9853, 0.6087], ["N", 0.0707, 0.5291, 0.5217], ["O", 0.222, 0.9912, 0.948], ["N", 0.6019, 0.537, 0.4653], ["Si", 0.7822, 0.7646, 0.6367], ["N", 0.0425, 0.4853, 0.8065], ["N", 0.1893, 0.1132, 0.7299], ["N", 0.7761, 0.2246, 0.8123], ["O", 0.5462, 0.0996, 0.9069], ["Si", 0.9375, 0.4465, 0.5123], ["Al", 0.9867, 0.5602, 0.8549], ["Al", 0.509, 0.8674, 0.7511], ["O", 0.4847, 0.1018, 0.6774], ["N", 0.9225, 0.9055, 0.4499], ["Si", 0.1191, 0.6626, 0.4948], ["N", 0.3653, 0.2341, 0.7662], ["Al", 0.4708, 0.579, 0.8154], ["Al", 0.4182, 0.7346, 0.5712], ["N", 0.6398, 0.151, 0.9824], ["N", 0.3254, 0.4866, 0.8128], ["N", 0.968, 0.5684, 0.7239], ["O", 0.874, 0.8473, 0.8775], ["N", 0.7183, 0.6137, 0.7463], ["Al", 0.3501, 0.1761, 0.6508], ["N", 0.3038, 0.2151, 0.4732], ["O", 0.8574, 0.3995, 0.6068], ["Al", 0.0155, 0.9209, 0.4995], ["Si", 0.676, 0.0974, 0.9324], ["O", 0.173, 0.7767, 0.6821], ["N", 0.9877, 0.1739, 0.9574], ["N", 0.7762, 0.1553, 0.8965], ["N", 0.5192, 0.1961, 0.8283], ["Si", 0.82, 0.5242, 0.7247], ["Si", 0.7829, 0.4394, 0.9017], ["N", 0.6848, 0.8701, 0.7498], ["Si", 0.1936, 0.4957, 0.7864], ["Al", 0.8676, 0.1143, 0.7839], ["N", 0.2599, 0.3016, 0.6771], ["Si", 0.1523, 0.3892, 0.6498], ["Al", 0.555, 0.5603, 0.7412], ["Si", 0.5039, 0.7115, 0.6661], ["O", 0.8479, 0.8047, 0.6832], ["N", 0.1583, 0.1701, 0.545], ["N", 0.3989, 0.7537, 0.6298], ["Al", 0.8727, 0.2512, 0.6329], ["O", 0.5557, 0.3238, 0.677], ["N", 0.9503, 0.7811, 0.9489], ["O", 0.9974, 0.7126, 0.8284], ["O", 0.3505, 0.0272, 0.8748], ["Al", 0.2291, 0.6914, 0.6325], ["O", 0.9739, 0.2093, 0.7556], ["Al", 0.6071, 0.4623, 0.658], ["Al", 0.1152, 0.6362, 0.7033], ["O", 0.4729, 0.8369, 0.6981], ["Si", 0.0702, 0.0277, 0.8476], ["Si", 0.2482, 0.2568, 0.7287], ["N", 0.7842, 0.4925, 0.5305], ["O", 0.374, 0.2762, 0.8878], ["O", 0.8834, 0.3653, 0.9975], ["Al", 0.5183, 0.3332, 0.5737], ["Si", 0.5012, 0.1392, 0.7739], ["Si", 0.6733, 0.7322, 0.7745], ["Si", 0.4425, 0.1447, 0.8737], ["N", 0.3892, 0.2113, 0.5911], ["N", 0.7283, 0.4847, 0.9508], ["N", 0.2661, 0.7245, 0.4777], ["Al", 0.4374, 0.9384, 0.6551], ["N", 0.8314, 0.6265, 0.6152], ["Si", 0.3392, 0.3359, 0.9342], ["Si", 0.1864, 0.7957, 0.5612], ["O", 0.9165, 0.7961, 0.7643], ["N", 0.1343, 0.5486, 0.655], ["N", 0.6233, 0.1873, 0.743], ["Si", 0.397, 0.3289, 0.4933], ["Al", 0.5637, 0.4858, 0.9563], ["O", 0.1723, 0.6278, 0.7583], ["Al", 0.4957, 0.7104, 0.9105], ["Al", 0.798, 0.8375, 0.9274], ["Al", 0.2716, 0.908, 0.8993], ["O", 0.1643, 0.3755, 0.7519], ["O", 0.5464, 0.6975, 0.5421], ["O", 0.0994, 0.6308, 0.8931], ["O", 0.538, 0.6243, 0.8638], ["Al", 0.6687, 0.4018, 0.4925], ["O", 0.4376, 0.9477, 0.4637], ["O", 0.7849, 0.8935, 0.6109], ["N", 0.0499, 0.138, 0.8831], ["N", 0.5568, 0.4412, 0.7839], ["O", 0.6582, 0.7673, 0.9071], ["O", 0.9406, 0.1632, 0.5956], ["O", 0.9189, 0.4514, 0.461], ["Al", 0.0142, 0.7811, 0.8956], ["N", 0.4333, 0.9984, 0.7725], ["O", 0.7453, 0.7579, 0.4798], ["N", 0.0689, 0.7826, 0.5265], ["O", 0.1773, 0.9667, 0.4858], ["O", 0.9416, 0.9966, 0.819], ["N", 0.7411, 0.9692, 0.9538], ["N", 0.1793, 0.3763, 0.5981], ["Si", 0.7605, 0.502, 0.5849], ["N", 0.5084, 0.6419, 0.9623], ["Al", 0.2782, 0.0659, 0.7745], ["Al", 0.4267, 0.3467, 0.8043], ["O", 0.9132, 0.3554, 0.9021], ["Al", 0.9243, 0.505, 0.6464], ["N", 0.5147, 0.7048, 0.777], ["O", 0.953, 0.303, 0.5269], ["O", 0.6376, 0.7498, 0.6484], ["Al", 0.1364, 0.1343, 0.9347], ["N", 0.3216, 0.7451, 0.9065], ["Si", 0.6091, 0.1903, 0.6885], ["Si", 0.697, 0.2409, 0.8568], ["N", 0.6607, 0.3751, 0.8777], ["N", 0.5088, 0.5716, 0.6872], ["O", 0.1515, 0.6439, 0.9735], ["O", 0.1372, 0.8259, 0.6086], ["N", 0.3275, 0.8837, 0.5513], ["N", 0.5359, 0.321, 0.5179], ["N", 0.295, 0.0145, 0.6375], ["Si", 0.9985, 0.1732, 0.5497], ["Al", 0.9892, 0.3717, 0.764], ["N", 0.8338, 0.5677, 0.8758], ["O", 0.8253, 0.3971, 0.7537], ["N", 0.2734, 0.4855, 0.9399], ["Al", 0.6456, 0.6541, 0.5027], ["Al", 0.8855, 0.8346, 0.8217], ["Si", 0.8286, 0.8709, 0.7285], ["Al", 0.3746, 0.0233, 0.5846], ["Si", 0.2258, 0.6284, 0.9223], ["Al", 0.1944, 0.5008, 0.5587], ["O", 0.0013, 0.3466, 0.6624], ["O", 0.0636, 0.13, 0.4459], ["O", 0.6092, 0.1257, 0.4423], ["O", 0.7736, 0.4746, 0.6788], ["Al", 0.6884, 0.3227, 0.7749], ["N", 0.2574, 0.6525, 0.5718], ["Si", 0.2522, 0.2706, 0.5687], ["Al", 0.0061, 0.65, 0.7756], ["Si", 0.9249, 0.2043, 0.9087], ["O", 0.0319, 0.0172, 0.6701]]}, "structure_after_r2scan": {"lattice_angstrom": [[10.88, 0.0, 0.0], [0.0, 10.88, 0.0], [0.0, 0.0, 32.005]], "sites_fractional": [["Si", 0.9873, 0.0143, 0.4192], ["Si", 0.2912, 0.2791, 0.4245], ["Si", 0.9901, 0.5148, 0.4229], ["Si", 0.2156, 0.7101, 0.4263], ["Si", 0.5042, 0.0156, 0.4275], ["Si", 0.7049, 0.2345, 0.4343], ["Si", 0.4982, 0.4954, 0.4275], ["Si", 0.7957, 0.8, 0.4362], ["Si", 0.1228, 0.3739, 0.3862], ["Si", 0.3776, 0.1279, 0.38], ["Si", 0.1273, 0.8777, 0.3831], ["Si", 0.3756, 0.6248, 0.3834], ["Si", 0.6228, 0.3743, 0.3812], ["Si", 0.8509, 0.142, 0.383], ["Si", 0.6323, 0.8791, 0.3883], ["Si", 0.8629, 0.6402, 0.3834], ["Si", 0.9973, 0.251, 0.342], ["Si", 0.2506, 0.9996, 0.3399], ["Si", 0.0004, 0.7521, 0.3409], ["Si", 0.2487, 0.4978, 0.3415], ["Si", 0.5025, 0.2512, 0.3387], ["Si", 0.7463, 0.0007, 0.3411], ["Si", 0.5043, 0.7536, 0.3429], ["Si", 0.7488, 0.503, 0.3409], ["Si", 0.125, 0.125, 0.2974], ["Si", 0.375, 0.375, 0.2974], ["Si", 0.125, 0.625, 0.2974], ["Si", 0.375, 0.875, 0.2974], ["Si", 0.625, 0.125, 0.2974], ["Si", 0.875, 0.375, 0.2974], ["Si", 0.625, 0.625, 0.2974], ["Si", 0.875, 0.875, 0.2974], ["Si", 0.0, 0.0, 0.2549], ["Si", 0.25, 0.25, 0.2549], ["Si", 0.0, 0.5, 0.2549], ["Si", 0.25, 0.75, 0.2549], ["Si", 0.5, 0.0, 0.2549], ["Si", 0.75, 0.25, 0.2549], ["Si", 0.5, 0.5, 0.2549], ["Si", 0.75, 0.75, 0.2549], ["Si", 0.125, 0.375, 0.2125], ["Si", 0.375, 0.125, 0.2125], ["Si", 0.125, 0.875, 0.2125], ["Si", 0.375, 0.625, 0.2125], ["Si", 0.625, 0.375, 0.2125], ["Si", 0.875, 0.125, 0.2125], ["Si", 0.625, 0.875, 0.2125], ["Si", 0.875, 0.625, 0.2125], ["Si", 0.0, 0.25, 0.17], ["Si", 0.25, 0.0, 0.17], ["Si", 0.0, 0.75, 0.17], ["Si", 0.25, 0.5, 0.17], ["Si", 0.5, 0.25, 0.17], ["Si", 0.75, 0.0, 0.17], ["Si", 0.5, 0.75, 0.17], ["Si", 0.75, 0.5, 0.17], ["Si", 0.125, 0.125, 0.1275], ["Si", 0.375, 0.375, 0.1275], ["Si", 0.125, 0.625, 0.1275], ["Si", 0.375, 0.875, 0.1275], ["Si", 0.625, 0.125, 0.1275], ["Si", 0.875, 0.375, 0.1275], ["Si", 0.625, 0.625, 0.1275], ["Si", 0.875, 0.875, 0.1275], ["Si", 0.0033, 0.994, 0.0843], ["Si", 0.2562, 0.2467, 0.0826], ["Si", 0.0061, 0.4966, 0.0839], ["Si", 0.2458, 0.7489, 0.0856], ["Si", 0.4987, 0.9985, 0.0846], ["Si", 0.7532, 0.2468, 0.0872], ["Si", 0.5001, 0.4981, 0.0858], ["Si", 0.756, 0.7468, 0.0833], ["Si", 0.1292, 0.3684, 0.0393], ["Si", 0.3818, 0.124, 0.0377], ["Si", 0.1271, 0.8694, 0.0389], ["Si", 0.3638, 0.6147, 0.0452], ["Si", 0.6336, 0.3777, 0.0459], ["Si", 0.8666, 0.1115, 0.0453], ["Si", 0.6178, 0.8641, 0.0433], ["Si", 0.8871, 0.6231, 0.0394], ["Si", 0.9786, 0.2487, 0.0057], ["Si", 0.2844, 0.9621, 0.9986], ["Si", 0.0205, 0.7328, 0.9927], ["Si", 0.2349, 0.514, 0.9951], ["Si", 0.5296, 0.2457, 0.001], ["Si", 0.7135, 0.0152, 0.003], ["Si", 0.477, 0.743, 0.0036], ["Si", 0.7864, 0.4698, 0.0007], ["N", 0.7141, 0.1465, 0.6521], ["O", 0.1219, 0.8984, 0.8775], ["O", 0.8712, 0.0024, 0.7384], ["Al", 0.3079, 0.8776, 0.492], ["N", 0.0834, 0.6287, 0.4416], ["Al", 0.1614, 0.1211, 0.4872], ["O", 0.7324, 0.7458, 0.8212], ["N", 0.3876, 0.3946, 0.4451], ["O", 0.3898, 0.8599, 0.9864], ["Al", 0.6976, 0.6559, 0.8665], ["Al", 0.6761, 0.0073, 0.621], ["O", 0.1841, 0.0396, 0.8171], ["N", 0.4742, 0.3524, 0.9657], ["Al", 0.007, 0.0819, 0.7162], ["O", 0.2966, 0.3776, 0.5343], ["Al", 0.134, 0.9206, 0.6525], ["O", 0.2563, 0.2377, 0.9551], ["N", 0.5984, 0.4449, 0.6004], ["O", 0.9468, 0.0484, 0.5211], ["O", 0.5175, 0.9738, 0.6087], ["N", 0.0602, 0.5244, 0.5205], ["O", 0.2262, 0.9884, 0.9496], ["N", 0.5935, 0.5298, 0.4667], ["Si", 0.7675, 0.7552, 0.638], ["N", 0.0308, 0.4777, 0.8071], ["N", 0.1646, 0.1068, 0.7297], ["N", 0.7517, 0.1925, 0.8149], ["O", 0.5902, 0.1263, 0.8901], ["Si", 0.9248, 0.445, 0.512], ["Al", 0.9865, 0.5532, 0.8568], ["Al", 0.4966, 0.8596, 0.7512], ["O", 0.4703, 0.0899, 0.677], ["N", 0.9144, 0.9001, 0.4483], ["Si", 0.1113, 0.6579, 0.4944], ["N", 0.3474, 0.2314, 0.7584], ["Al", 0.4606, 0.5683, 0.8167], ["Al", 0.4083, 0.7258, 0.5714], ["N", 0.6326, 0.1422, 0.9797], ["N", 0.3107, 0.4805, 0.811], ["N", 0.9509, 0.5493, 0.7261], ["O", 0.8743, 0.8464, 0.8776], ["N", 0.7042, 0.6085, 0.7467], ["Al", 0.337, 0.1686, 0.6502], ["N", 0.2951, 0.2086, 0.473], ["O", 0.8363, 0.3899, 0.6069], ["Al", 0.0059, 0.9154, 0.4988], ["Si", 0.6907, 0.0948, 0.9321], ["O", 0.1523, 0.7669, 0.6815], ["N", 0.0071, 0.1803, 0.9598], ["N", 0.8039, 0.1553, 0.9024], ["N", 0.48, 0.1958, 0.8205], ["Si", 0.8007, 0.5102, 0.7273], ["Si", 0.7897, 0.4383, 0.9027], ["N", 0.6723, 0.8628, 0.7508], ["Si", 0.1785, 0.488, 0.7853], ["Al", 0.8606, 0.1036, 0.7857], ["N", 0.238, 0.2909, 0.6745], ["Si", 0.133, 0.3808, 0.648], ["Al", 0.5417, 0.5543, 0.7424], ["Si", 0.4889, 0.701, 0.6666], ["O", 0.8343, 0.7947, 0.6843], ["N", 0.1422, 0.1664, 0.5436], ["N", 0.3839, 0.7433, 0.6303], ["Al", 0.8547, 0.2403, 0.6315], ["O", 0.5295, 0.3097, 0.6712], ["N", 0.9516, 0.7754, 0.9485], ["O", 0.9951, 0.7072, 0.829], ["O", 0.3722, 0.0264, 0.8818], ["Al", 0.2133, 0.6833, 0.6324], ["O", 0.9534, 0.2057, 0.7551], ["Al", 0.589, 0.4519, 0.6582], ["Al", 0.0941, 0.6258, 0.7027], ["O", 0.459, 0.826, 0.6984], ["Si", 0.0751, 0.0263, 0.8494], ["Si", 0.225, 0.2494, 0.7257], ["N", 0.7706, 0.4929, 0.5308], ["O", 0.3844, 0.2782, 0.8895], ["O", 0.8878, 0.3635, 0.9965], ["Al", 0.5038, 0.3251, 0.5748], ["Si", 0.4794, 0.1356, 0.7691], ["Si", 0.6617, 0.7258, 0.776], ["Si", 0.4463, 0.1516, 0.8695], ["N", 0.3733, 0.2023, 0.5904], ["N", 0.7312, 0.4821, 0.9514], ["N", 0.2593, 0.7192, 0.4779], ["Al", 0.421, 0.9288, 0.656], ["N", 0.8158, 0.6162, 0.617], ["Si", 0.3473, 0.3372, 0.9354], ["Si", 0.175, 0.789, 0.561], ["O", 0.9062, 0.7863, 0.7646], ["N", 0.1141, 0.5395, 0.6543], ["N", 0.606, 0.1862, 0.7411], ["Si", 0.388, 0.3217, 0.4937], ["Al", 0.569, 0.4897, 0.9621], ["O", 0.1556, 0.6195, 0.7569], ["Al", 0.4957, 0.7054, 0.9114], ["Al", 0.7981, 0.8285, 0.9271], ["Al", 0.2783, 0.9073, 0.9012], ["O", 0.1461, 0.37, 0.7501], ["O", 0.5393, 0.6898, 0.543], ["O", 0.1016, 0.6273, 0.8932], ["O", 0.5329, 0.6129, 0.8649], ["Al", 0.6573, 0.3925, 0.4936], ["O", 0.4289, 0.9443, 0.4637], ["O", 0.7697, 0.8835, 0.6118], ["N", 0.0642, 0.1402, 0.8844], ["N", 0.542, 0.4351, 0.7845], ["O", 0.656, 0.7624, 0.9062], ["O", 0.9225, 0.1562, 0.5931], ["O", 0.9083, 0.4518, 0.4605], ["Al", 0.0152, 0.7785, 0.8949], ["N", 0.4167, 0.9934, 0.7675], ["O", 0.7413, 0.7478, 0.4796], ["N", 0.0584, 0.7769, 0.5258], ["O", 0.1678, 0.9605, 0.4856], ["O", 0.9473, 0.9919, 0.8198], ["N", 0.7391, 0.9609, 0.9532], ["N", 0.163, 0.3701, 0.5966], ["Si", 0.7436, 0.4966, 0.5856], ["N", 0.5119, 0.6446, 0.9642], ["Al", 0.2635, 0.0614, 0.7717], ["Al", 0.4052, 0.3402, 0.7987], ["O", 0.9282, 0.3625, 0.9032], ["Al", 0.9038, 0.4914, 0.6473], ["N", 0.5033, 0.6983, 0.7789], ["O", 0.9358, 0.3006, 0.5259], ["O", 0.6231, 0.7394, 0.6492], ["Al", 0.1506, 0.1337, 0.9363], ["N", 0.3235, 0.7427, 0.9074], ["Si", 0.5921, 0.1832, 0.6871], ["Si", 0.7119, 0.2236, 0.8643], ["N", 0.6785, 0.367, 0.8757], ["N", 0.494, 0.5616, 0.6884], ["O", 0.1529, 0.6426, 0.9741], ["O", 0.1239, 0.8189, 0.6079], ["N", 0.3159, 0.8761, 0.5515], ["N", 0.525, 0.3129, 0.5191], ["N", 0.2794, 0.0062, 0.6377], ["Si", 0.9829, 0.1693, 0.5478], ["Al", 0.9722, 0.3684, 0.7635], ["N", 0.8339, 0.5689, 0.8772], ["O", 0.8044, 0.3889, 0.7592], ["N", 0.2765, 0.4847, 0.941], ["Al", 0.6442, 0.6432, 0.5048], ["Al", 0.8833, 0.8288, 0.8224], ["Si", 0.8154, 0.8612, 0.7295], ["Al", 0.3615, 0.0136, 0.5852], ["Si", 0.2272, 0.6264, 0.9229], ["Al", 0.182, 0.4947, 0.5581], ["O", 0.983, 0.3367, 0.6611], ["O", 0.057, 0.1244, 0.4445], ["O", 0.6005, 0.1236, 0.4427], ["O", 0.7549, 0.4581, 0.6813], ["Al", 0.6678, 0.3072, 0.7806], ["N", 0.2452, 0.6458, 0.5716], ["Si", 0.2375, 0.2638, 0.568], ["Al", 0.9924, 0.6398, 0.7767], ["Si", 0.9462, 0.2117, 0.9119], ["O", 0.0125, 0.0091, 0.6688]]}, "definitions": "The barrier for holes is the channel's valence edge less the insulator's, and that for electrons is the insulator's conduction edge less the channel's. By our own rule, the glass's valence edge passes over one filled level for every 20 anions, which in oxides usually puts it 0.2 to 0.7 eV under the highest, and with nitrogen can put it further. Its conduction edge passes over up to as many empty levels that are spread over fewer than ten atoms.", "run_times": ["r²SCAN and HSE06 on the channel's crystal in our DFT code (8 atoms): 26 s on 16 vCPUs (Intel Xeon).", "melt, quench and vibrations of the glass with PET-MAD, 6 runs (130 atoms): 3,363 to 4,250 s each on 4 vCPUs (AMD EPYC).", "r²SCAN relaxation of the glass in our DFT code, 6 runs (130 atoms): 141 to 482 s each on 16 vCPUs (AMD EPYC, Intel Xeon).", "levels of the glass in our DFT code, once with HSE06 and twice with dielectric-dependent PBE0, 6 runs (130 atoms): 267 to 592 s each on 16 vCPUs (Intel Xeon).", "melt and quench of the insulator on the channel with PET-MAD, 10 runs (247 atoms): 721 to 1,587 s each on 16 vCPUs (AMD EPYC, Intel Xeon).", "r²SCAN relaxation of the stack in our DFT code, 10 runs (247 atoms): 88 to 281 s each on 16 vCPUs (AMD EPYC, Intel Xeon)."]}